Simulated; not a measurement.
{"formula": "KNiIrF6", "space_group": "Imma", "property": "relaxed structure and formation energy", "method": {"name": "r²SCAN+U (U = 2.4 eV on Ni)", "program": "our DFT code", "known_error": "On oxides and halides with a U in our tests, it missed measured formation enthalpies by 0.03 eV per atom and volumes by 1% on average. Its competing phases and elements may have used any of our builds. Put on one zero, their energies agreed within 0.13 meV per atom in nine of ten, but about one magnetic run in fifty ended in another state."}, "notes": ["A learned potential took the relaxation's first steps, and DFT finished it. No distortion of lower symmetry was looked for, except any that an order of spins or orbitals brings, so the crystal may be unstable against one.", "The values with spin–orbit coupling rest on a further run, with no atom moved and the spins started along c. All the others leave it out. In our tests on six compounds, our DFT code and VASP differed by 0.01 eV per atom on average in the coupling's effect on the formation energy.", "The hull is built from a list of measured and predicted phases of these elements, in the same method. Most of those were relaxed by a learned potential and then loosely by DFT, which in a few left the potential's cell as it was.", "The energies of the metals with a U, and of O₂, F₂ and Cl₂, each have a shift that is fitted to measured formation enthalpies.", "In our tests on fluorides of Cr and Co, the method favoured the metal's higher valence by about 0.2 eV per metal atom, which bears on the energy above the hull.", "A label such as F1 counts that element's sites, in the structure's order.", "The formation energy is relative to bcc K, Ni's fitted energy, fcc Ir and F₂'s fitted energy.", "Our list of phases has no other structure of this formula, so none was compared.", "In our tests on five chlorides and bromides, the gap in r²SCAN with a U was up to 1.5 eV too narrow. We have tested no fluoride, whose gap may be several eV too narrow.", "With spin–orbit coupling a gap in r²SCAN+U is usually too narrow, so it needn't be nearer the real one than the gap without.", "r²SCAN+U can choose the wrong magnetic order, or give one to a crystal that really has none."], "values": {"formation_energy_eV_per_atom": -2.163, "energy_above_hull_meV_per_atom": 61, "band_gap_eV": 2.34, "gap_is_direct": true, "least_direct_gap_eV": 2.34, "density_g_per_cm3": 5.01, "volume_Å3_per_atom": 14.88, "magnetic_order": "antiferromagnetic", "kind_of_order_is_decided_in_this_method": true, "net_moment_μB_per_formula_unit": 0.0, "formation_energy_with_spin_orbit_eV_per_atom": -2.174, "band_gap_with_spin_orbit_eV": 2.13, "dimensions_of_bonding": 3, "is_polar": false, "nearest_neighbours_Å": {"Ni–F": 1.95, "Ir–F": 2.0, "K–F": 2.76}, "neighbours": {"K": "10 F at 2.76 to 3.37 Å [4 more F at 3.64 to 3.70 Å]", "Ni": "6 F (2 at 1.95 and 4 at 2.01 Å) [NiF₆ octahedron, angles 84 to 96°]", "Ir": "6 F (4 at 2.00 and 2 at 2.01 Å) [IrF₆ octahedron, angles 79 to 101°]", "F1": "2 Ir at 2.01 Å (124° apart) and 1 K at 3.37 Å", "F2": "2 Ni at 1.95 Å (139° apart) and 1 K at 2.76 Å", "F3": "1 Ir at 2.00 Å, 1 Ni at 2.01 Å (Ir–F–Ni 129°) and 2 K at 2.98 and 3.30 Å"}, "shortest_distances_of_other_pairs_Å": {"Ir–Ir": 3.55, "Ni–Ir": 3.63, "Ni–Ni": 3.64, "K–Ni": 3.89, "K–K": 3.95}, "lowest_mixture_of_other_formulas": [{"formula": "K2IrF6", "space_group": "P-3m1", "share_of_atoms": 0.5, "formation_energy_eV_per_atom": -2.44, "structure_is_from": "the Materials Project"}, {"formula": "NiF2", "space_group": "P4_2/mnm", "share_of_atoms": 0.25, "formation_energy_eV_per_atom": -2.309, "structure_is_from": "the Materials Project"}, {"formula": "NiIrF6", "space_group": "R-3", "share_of_atoms": 0.222, "formation_energy_eV_per_atom": -1.918, "structure_is_by_analogy": true}, {"formula": "Ir", "share_of_atoms": 0.028}], "energy_above_that_mixture_meV_per_atom": 61}, "structure": {"cell": {"a": 7.109, "b": 7.284, "c": 10.345}, "sites": [["K", "4e", 0, 0.25, 0.6672], ["Ni", "4a", 0, 0, 0], ["Ir", "4c", 0.25, 0.25, 0.25], ["F", "4e", 0, 0.25, 0.341], ["F", "4e", 0, 0.25, 0.9336], ["F", "16j", 0.2057, 0.0375, 0.1309]], "relaxed_in": "r²SCAN+U (U = 2.4 eV on Ni)", "before_relaxation": {"source": "a calculated one from the Alexandria database", "space_group": "Imma", "cell": {"a": 7.221, "b": 7.353, "c": 10.462}, "sites": [["K", "4e", 0, 0.25, 0.6619], ["Ni", "4a", 0, 0, 0], ["Ir", "4c", 0.25, 0.25, 0.25], ["F", "4e", 0, 0.25, 0.3386], ["F", "4e", 0, 0.25, 0.9328], ["F", "16j", 0.2067, 0.0378, 0.13]]}}, "notes_on_the_results": {"notes": ["Through its 6 F, Ni shares corners with 2 Ni (Ni–F–Ni 139°) and 4 Ir. Through its 6 F, Ir shares corners with 4 Ni and 2 Ir (Ir–F–Ir 124°). That count leaves out K.", "Occupations of the d shells' natural orbitals, out of 1 for each spin, with U = 2.4 eV on Ni: Ni, majority 1.00 × 3, 0.99 × 2 and minority 1.00 × 3, 0.12, 0.10.", "The band gap is direct, at the zone-boundary point k = (0, 0, 1). Here k is in the reciprocal axes of the conventional cell."]}, "run_times": {"relaxation_and_ground_state": ["The learned potential PET-OMat, first guess at the structure, which DFT may not use (18 atoms): 9 s on 4 vCPUs (AMD EPYC).", "Our DFT code, r²SCAN+U single point, 6 runs (18 atoms): from 6 s (48 k-points, light settings) to 29 s (48 k-points, spin-polarised) on 4 vCPUs, summing to 73 s.", "Our DFT code, r²SCAN+U single point, 9 runs (spin-polarised): from 9 s (36 atoms, 24 k-points, light settings) to 36 s (36 atoms, 32 k-points, light settings) on 16 vCPUs, summing to 2.6 min.", "Our DFT code, r²SCAN+U relaxation (18 atoms, 48 k-points, spin-polarised, 6 steps): 19 s on 16 vCPUs (Intel Xeon).", "Our DFT code, r²SCAN+U single point with band energies, 2 runs (18 atoms, 144 k-points, spin-polarised): 9 s (bands at 5 k-points) and 39 s (bands at 77 k-points) on 16 vCPUs.", "Our DFT code, r²SCAN+U single point with band energies (18 atoms, 3×3×3 k-mesh, bands at 11 k-points, spin-polarised): 13 s on 4 vCPUs (AMD EPYC).", "Our DFT code, r²SCAN+U+SOC single point with band energies, 2 runs (18 atoms, 3×3×3 k-mesh): 13 s (bands at 11 k-points) and 33 s (with a search for the band edges over many further k-points) on 16 vCPUs.", "Together these used 78 vCPU-minutes."]}}